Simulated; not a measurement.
{"formula": "Pr3Ga3Ge2O10S3", "space_group": "P-62c", "property": "relaxed structure and ground state", "method": {"name": "r²SCAN0", "program": "our DFT code", "in_general": "The crystal is relaxed with density functional theory in our DFT code, a plane-wave PAW code, using r²SCAN0, a hybrid of r²SCAN with a quarter of exact exchange, with spin. DFT starts from a learned potential's guess (PET-MAD or PET-OMat) where that lies near the starting structure, and from the starting structure too where the guess goes far. A few collinear magnetic orders are tried wherever a moment survives, and the relaxation keeps the starting symmetry unless such an order lowers it. All this is at 0 K, for perfectly ordered crystals, without zero-point energy, spin–orbit coupling, a Hubbard U or long-range dispersion forces. Here r²SCAN relaxes each crystal first and searches its magnetic orders. r²SCAN0 then relaxes it again on a coarser k-mesh, and its energy is corrected to the usual mesh by the change that r²SCAN shows between the two. In HSE06, where we tested it, that leaves an error of about 2 meV per atom in an insulator, and up to 20 in a metal. Where both functionals give a crystal no moments and a gap of over 0.15 eV, and r²SCAN shows that the coarser mesh displaces its structure, that is corrected in the same way.", "caveats": ["Holding 4f in the core can leave false steps in formation energy against La and Lu, which keep it in the valence. We haven't measured them in r²SCAN0. A frozen 4f shell overstates the lanthanides' contraction. In our r²SCAN tests against measured cells, insulators' volumes were typically 2% too large with Pr or Nd and 1 to 2% too small with Dy to Tm, against 0.5% too large with Y, La or Lu.", "Pr's filled 4f level can really lie above the anions' bands, and narrow the gap greatly. Pr₂O₃'s measured optical gap is 3.9 eV (quoted by Boust et al., arXiv:2110.00400), while in our test HSE06 gave 5.3 with that shell frozen.", "The starting structure is from Yan et al., Dalton Transactions, 2025, doi:10.1039/d5dt01100k, with one misprinted coordinate corrected.", "Our PAW files hold the 4f electrons of Pr in the core, as those of a trivalent ion, so its 4f moments and levels are left out unless a method treats that shell by name."]}, "notes": ["Pr is calculated as trivalent, with its 4f electrons held in the core, so their moment and levels are left out. Its PAW file is pslibrary's, regenerated by Quantum ESPRESSO 7.5's atomic code with an added f projector that was set by agreement with VASP."], "values": {"volume_Å3_per_atom": 15.4, "density_g_per_cm3": 5.31, "formation_energy_eV_per_atom": -2.422, "band_gap_eV": 5.73, "magnetic_order_without_4f_moments": "none"}, "structure": {"cell": {"a": 10.05, "c": 7.393}, "sites": [["Pr", "6h", 0.0283, 0.3839, 0.25], ["Ga", "6g", 0.8104, 0, 0], ["Ge", "4f", "1/3", "2/3", 0.0097], ["O", "2c", "1/3", "2/3", 0.25], ["O", "6g", 0.176, 0, 0], ["O", "12i", 0.1606, 0.5047, 0.5349], ["S", "6h", 0.0176, 0.6926, 0.25]], "relaxed_in": "r²SCAN0", "starting_structure": "a measured one, from a paper's table", "before_relaxation": {"space_group": "P-62c", "cell": {"a": 10.092, "c": 7.425}, "sites": [["Pr", "6h", 0.0239, 0.3814, 0.25], ["Ga", "6g", 0.8094, 0, 0], ["Ge", "4f", "1/3", "2/3", 0.0114], ["O", "2c", "1/3", "2/3", 0.25], ["O", "6g", 0.1764, 0, 0], ["O", "12i", 0.16, 0.5033, 0.5342], ["S", "6h", 0.0163, 0.6903, 0.25]]}}, "notes_on_the_results": {"notes": ["Relaxed Pr₃Ga₃Ge₂O₁₀S₃: space group P-62c, 42 atoms in the primitive cell, 15.40 Å³ per atom, 5.31 g/cm³", "Neighbours: Pr has 7 O at 2.35 to 2.96 Å and 2 S at 3.14 and 3.16 Å [1 more S at 3.82 Å]. Ga has 2 O at 1.84 Å (113° apart) and 2 S at 2.25 Å [GaO₂S₂ tetrahedron, angles 105 to 113°]. Ge has 4 O (3 at 1.72 and 1 at 1.78 Å) [GeO₄, with angles of 101 and 116°]. O1 has 2 Ge at 1.78 Å (180° apart) and 3 Pr at 2.96 Å. O2 has 2 Ga at 1.84 Å (127° apart) and 2 Pr at 2.70 Å. O3 has 1 Ge at 1.72 Å and 2 Pr at 2.35 and 2.46 Å. S has 2 Ga at 2.25 Å (111° apart) and 2 Pr at 3.14 and 3.16 Å. The shortest Ga–Ga distance is 3.30 Å, Pr–Ge 3.45 Å, Ge–Ge 3.55 Å, Pr–Ga 3.61 Å and Pr–Pr 3.73 Å.", "Formation energy: −2.422 eV per atom, from double hcp Pr (space group P6_3/mmc), α-Ga (space group Cmce), Ge (space group Fd-3m), O₂ molecules and orthorhombic S₈ (space group Fddd).", "Holding 4f in the core can leave false steps in formation energy against La and Lu, which keep it in the valence. We haven't measured them in r²SCAN0. A frozen 4f shell overstates the lanthanides' contraction. In our r²SCAN tests against measured cells, insulators' volumes were typically 2% too large with Pr or Nd and 1 to 2% too small with Dy to Tm, against 0.5% too large with Y, La or Lu. Pr's filled 4f level can really lie above the anions' bands, and narrow the gap greatly. Pr₂O₃'s measured optical gap is 3.9 eV (quoted by Boust et al., arXiv:2110.00400), while in our test HSE06 gave 5.3 with that shell frozen.", "Magnetism: no moments. Pr's 4f moment is left out, since its 4f electrons are held in the core.", "r²SCAN had relaxed the crystal to 15.60 Å³ per atom.", "Band gap (r²SCAN0): 5.73 eV. Whether it is direct is left open, since the calculated cell is nearly 2 copies of a smaller one, whose bands it folds together. On this structure r²SCAN's gap is 3.83 eV."]}, "run_times": {"this_calculation": ["The learned potential PET-OMat, first guess at the structure, which DFT may not use (42 atoms): 14 s on 4 vCPUs (AMD EPYC).", "Our DFT code, r²SCAN single point, 3 runs (42 atoms): from 20 s to 34 s (both of those: 80 k-points) on 16 vCPUs (Intel Xeon), summing to 82 s.", "Our DFT code, r²SCAN single point (42 atoms, 12 k-points): 13 s on 4 vCPUs (AMD EPYC).", "Our DFT code, r²SCAN relaxation (42 atoms, 3×3×3 k-mesh, 6 steps): 22 s on 16 vCPUs (AMD EPYC).", "Our DFT code, r²SCAN0 relaxation (42 atoms, 12 k-points, 8 steps): 13 min on 16 vCPUs (AMD EPYC).", "Our DFT code, r²SCAN single point with band energies, 2 runs (42 atoms, 3×3×3 k-mesh): 14 s (bands at 12 k-points) and 55 s (bands at 24 k-points) on 16 vCPUs.", "Our DFT code, r²SCAN0 single point with band energies (42 atoms, 12 k-points, bands at 1 k-point): 2.2 min on 16 vCPUs (AMD EPYC).", "Together these used 5.0 vCPU-hours."]}}